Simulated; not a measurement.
{"formula": "YPt4CuAl2", "space_group": "R-3m", "property": "orbital make-up of the electronic states", "method": {"name": "r²SCAN, with Löwdin's projections of the states", "program": "our DFT code", "known_error": "In our tests on 61 crystals, our DFT code and VASP agreed within 0.05 eV on a centre and 1 point on a share nine times in ten, but another choice of orbitals often changes a share by 10 to 60% of itself, and typically moves a centre by 0.1 eV, or by 0.3 for an early metal's d and 0.7 for a metal's p."}, "notes": ["Our DFT code projects the states on free atoms' orbitals, made orthogonal by Löwdin's method, and our own script averages over energy, so counts and shares are approximate.", "A shell's centre is the mean energy of the middle 80% of its filled states, over all its element's atoms, and its marks are the means around their 10% and 90% points. Its count includes its share of the bonds, so a formally empty shell has one too.", "Energies are from the Fermi level, and states are counted down to −12 eV, or −17 for Y 4d and Al 3p. A shell may have gaps between its marks, so its centre is a mean and needn't be a level. Weight in a distant band can pull a mark far out, and the centre too.", "Densities of states are of both spins, and are converged to about 5%, except beside narrow peaks and in dips. Those at the Fermi level are averaged over about 0.1 eV, so beside a steep edge they take in its tail.", "The rest of the states lies in shells that aren't named, such as most elements' outer s, or in no orbital, as between the atoms. Most metals' empty p shells aren't projected on, so their neighbours' counts and shares take in part of that weight.", "The d shell of Y is wide enough to take in part of the neighbours' states, so its weight in the filled states and at the Fermi level can be too high.", "These states are calculated without spin–orbit coupling, which would split Pt 5d."], "structure": {"cell": {"a": 4.229, "c": 25.605}, "sites": [["Y", "3a", 0, 0, 0], ["Pt", "6c", 0, 0, 0.1322], ["Pt", "6c", 0, 0, 0.4021], ["Cu", "3b", 0, 0, 0.5], ["Al", "6c", 0, 0, 0.2377]], "relaxed_in": "r²SCAN", "starting_structure": "a calculated one from the Alexandria database"}, "values": {"filled_shells": {"Y 4d": {"electrons_per_atom": 1.9, "centre_eV": -2.33, "lower_mark_eV": -5.7, "upper_mark_eV": -0.3}, "Pt 5d": {"electrons_per_atom": 9.1, "centre_eV": -3.53, "lower_mark_eV": -5.7, "upper_mark_eV": -1.5}, "Cu 3d": {"electrons_per_atom": 9.7, "centre_eV": -2.69, "lower_mark_eV": -4.9, "upper_mark_eV": -1.3}, "Al 3p": {"electrons_per_atom": 2.2, "centre_eV": -4.09, "lower_mark_eV": -7.2, "upper_mark_eV": -0.6}}, "states_at_the_fermi_level_per_eV_per_atom": 0.42, "mean_states_per_eV_per_atom_in_ranges_from_the_fermi_level": {"−1.5 to 0 eV": 0.63, "−0.3 to 0 eV": 0.48, "0 to 0.3 eV": 0.38, "0 to 1.5 eV": 0.29}, "shares_at_the_fermi_level_percent": {"Pt 5d": 26, "Al 3p": 24, "Y 4d": 19, "Cu 3d": 4, "the rest": 27}, "states_at_the_fermi_level_per_eV_per_atom_of_its_element": {"Y 4d": 0.66, "Pt 5d": 0.22, "Cu 3d": 0.15, "Al 3p": 0.4}}, "ground_state": {"method": "r²SCAN", "program": "our DFT code", "energy_above_hull_meV_per_atom": 92, "magnetic_order": "none"}, "notes_on_the_results": {"notes": ["Within 1.5 eV of the Fermi level the density of states, per eV and atom and averaged over about 0.1 eV, is highest (1.27) at the lower end of that range. Within 1.5 eV of the Fermi level it is lowest (0.19) at +1.05 eV."]}, "run_times": {"this_property": ["Our DFT code, r²SCAN single point with density of states (8 atoms, 10×10×10 k-mesh, 18×18×18 k-mesh for the density of states): 22 s on 16 vCPUs (AMD EPYC)."]}}